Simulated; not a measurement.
{"formula": "LaY3Al4O12", "space_group": "R32", "property": "refractive index and optical absorption", "method": {"name": "r²SCAN by independent particles, moved to HSE06's gap, without excitons, local fields, phonons or spin–orbit coupling", "program": "dft", "known_error": "In our tests on 54 crystals with direct gaps over 1.2 eV, it missed the refractive index measured below the gap by 3% on average, while Abbe numbers were about a quarter too high, and absorption near the edge was often only half the measured."}, "notes": ["r²SCAN misplaces the f levels of La, so the transitions from or to them are unreliable.", "The onsets share the error of HSE06's gap. In our tests on 19 crystals other than halides to which it gave over 6 eV, HSE06 missed the measured gap, mostly an edge of absorption, by 0.65 eV on average, and was usually too narrow.", "Coordinates of k are in the reciprocal axes of the conventional cell.", "The remaining notes are on the crystal's structure and ground state.", "The gap in r²SCAN is typically 20 to 30% too narrow, by our tests."], "structure": {"cell": {"a": 5.29, "c": 25.536}, "sites": [["La", "3a", 0, 0, 0], ["Y", "3b", 0, 0, 0.5], ["Y", "6c", 0, 0, 0.2491], ["Al", "6c", 0, 0, 0.1258], ["Al", "6c", 0, 0, 0.3757], ["O", "9d", 0.4523, 0, 0], ["O", "9e", 0.4273, 0, 0.5], ["O", "18f", 0.0031, 0.5731, 0.2485]], "relaxed_in": "r²SCAN", "starting_structure": "a guess, made by putting other elements into another crystal's structure, and relaxing or resizing it with learned potentials"}, "values": {"refractive_index_at_long_wavelengths": 1.94, "electronic_permittivity": 3.77, "refractive_index_at_589_nm": 1.97, "refractive_index_at_589_nm_by_polarisation": {"across c": 1.98, "along c": 1.94}, "birefringence_at_long_wavelengths": 0.039, "birefringence_at_589_nm": 0.04, "abbe_number": 55, "onset_of_direct_absorption_at_1_per_μm_eV": 6.79, "onset_above_band_gap_eV": 0.28, "onset_of_direct_absorption_at_10_per_μm_eV": 7.01, "direct_absorption_at_589_nm_per_μm": 0, "efficiency_of_an_ideal_solar_cell_0.5_μm_thick_by_direct_absorption_percent": 0.0}, "ground_state": {"method": "r²SCAN", "program": "dft", "energy_above_hull_meV_per_atom": 30, "magnetic_order": "none"}, "notes_on_the_results": {"notes": ["Every transition is moved up by 1.12 eV, which makes the least direct gap 6.52 eV, as in HSE06. That is also its band gap, to within 0.02 eV.", "The transition across r²SCAN's least direct gap, at a point near k = (0, 0, 0.21), is weak: its Kane energy 2|p|²/m is 0.03 eV, as a mean over polarisations (0.04 across c and 0.00 along c). The first transition at that point whose mean Kane energy is 1 eV or more lies 1.09 eV higher.", "The polarisations' onsets lie close together: their spread, from where one reaches 1 per μm to where all do, is 0.03 eV.", "Up to 14 eV, the mean ε₂, smoothed, has a peak of 6.7 at 9.2 eV."]}, "run_times": {"this_property": ["HSE06 single point with band energies (20 atoms, 36 k-points, bands at 4 k-points): 24 s on 16 vCPUs (AMD EPYC).", "r²SCAN single point with independent-particle optics, 2 runs (20 atoms, 108 k-points): 21 s (1 k-point for the optics, 61 empty bands) and 6.8 min (77 empty bands) on 4 vCPUs (AMD EPYC).", "Together these used 35 vCPU-minutes."]}}